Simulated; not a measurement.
{"property": "XPS core-level shifts at a defect", "host": "wurtzite AlN", "formula": "AlN", "space_group": "P6_3mc", "defect": "an interstitial H next to an interstitial N", "symbol": "H_i–N_i(0)", "charge": 0, "series": ["Core-level shifts of the host's atoms around an interstitial guest next to an interstitial N in wurtzite AlN"], "method": "Every value is calculated by DFT, and not measured, in the plane-wave PAW program VASP 6.6.1. The cell has 160 sites, on a lattice from r²SCAN in our DFT code, with one mean-value k-point, a cutoff of 410 eV and the PAW files Al_GW, H and N. The start is the lowest state of this charge in an earlier search of many sites, shapes and spins, in r²SCAN and HSE06. Its relaxation is in the meta-GGA r²SCAN, as a closed shell. That state's bonds, charges and core levels are used to choose at most three atoms, within 5.5 Å of the defect. On that structure, r²SCAN, the screened hybrid HSE06 and the GGA PBEsol give each one's binding energy as the difference of two total energies (ΔSCF), without and with a whole core hole. Its electron leaves the cell, the valence electrons relax, and the atoms and the other core electrons are held. The hole has no spin, and there is no spin–orbit coupling. Such an energy holds a constant of the PAW file, so only its shift is given, from a reference in the same supercell. Our own code aligns each cell with the perfect one by its far atoms' core levels, and takes out the potential of a charged defect's images, as Kumagai and Oba's point charges (Phys. Rev. B 89, 195205) in the crystal's calculated static permittivity. Bader charges are from critic2, with the smooth valence density summed in the whole density's basins, so they can differ from all-electron ones. The warm-ups start from neutral atoms' density, which in a charged cell draws a harmless warning from VASP's mixer (BRMIX).", "definitions": "A positive shift is to a higher binding energy. It's that between two peaks of one sample, with one Fermi level, in the limit of few defects. A defect that moves the Fermi level also moves all the peaks together, which isn't counted. A charged defect's own potential is counted, with no screening by free carriers or by a nearby defect of the other sign. The initial-state part is from the Kohn–Sham core level in the ground state, and the screening part is the rest, which is negative where the electrons screen the hole better than at the reference. The final state is the one that an SCF with a closed shell reached, and there are no satellites, widths or intensities. Few atoms lie beside a dilute defect, so a shift doesn't show that its peak could be seen. A small v is a vacancy.", "lab_check": "This method missed its lab check, whose mark was a mean miss of 25%. On 36 shifts of a host's atom with one or two known bonds changed, r²SCAN's mean miss was 0.63 eV, or 56% of the measured shifts' mean size (59% in HSE06 and 52% in PBEsol). Of the 34 that were measured at 0.3 eV or more, it gave 33 the right sign and 1 almost no shift, but it gave the smaller shift of Si–H in silicon the wrong sign. All are lines of O, C, Si, Ge or As, so no metal's line was checked, and none was measured at a lone defect in a bulk crystal. They are of the same bond at a surface, at an interface or in a film, where its strain, screening and charge differ. Our shift was too large in 13 of the 14 where our defect was charged (mostly O–H), and too small in 15 of the 22 where it was neutral. On 6 shifts between two forms of a guest, mostly in heavily doped or implanted samples, r²SCAN's mean miss was 2.55 eV (89%), with every sign right. Most of that miss is from two shifts in SiO₂ between forms of opposite charge, which it made about 2.5 times too large.", "known_error": "In our tests in r²SCAN, a cell about twice as large moved 35 shifts at 16 charged defects by a mean 0.02 eV (1.5% of their mean size) and at most 0.08, and 12 shifts at 6 neutral ones by a mean 0.04 eV (6%) and at most 0.15, at a deep defect in silicon. A cutoff of 600 eV with harder PAW files for the light elements moved 20 shifts by a mean 0.01 eV (0.7%). Like atoms' core levels in the perfect cells differ by up to 0.04 eV, and mostly by under 0.01, so a shift of under 0.1 eV means little. Searching 61 defects again, with three times the random moves, found a lower state at 7 of their 183 stable charges (4%).", "notes": ["H has no core level.", "In our tests on a few gas molecules, the frozen core of this PAW file for Al put two Al 2p shifts a mean 0.15 eV (12%) off all-electron ΔSCF's in PySCF."], "lines": [{"line": "N 1s", "atom": "N2", "which": "an N that is bonded to H, and is part of the defect itself, on no site of N's own or sharing one", "neighbours_in_r²SCAN": "1 H at 1.03 Å, 1 N at 1.46 Å and 2 Al at 1.81 to 1.87 Å", "Bader_charge_in_r²SCAN_e": -1.27, "against": "the line of N in the perfect crystal", "shift_eV": {"r²SCAN": 1.69, "HSE06": 1.68, "PBEsol": 1.6}, "agreement_between_methods": "The three methods agree on the sign. They span 0.09 eV, or 5% of their mean size.", "parts_in_r²SCAN_eV": {"initial_state": 1.24, "screening": 0.45}, "alignment_and_images_included_in_r²SCAN_eV": 0.06, "reference_sites_in_r²SCAN": [{"neighbours": "4 Al at 1.89 to 1.90 Å", "Bader_charge_e": -2.4}]}, {"line": "Al 2p", "atom": "Al5", "which": "the Al whose bonds the defect changes most, or one of several such, which is on or near a site of its own, 1.9 Å from the nearest part of the defect", "neighbours_in_r²SCAN": "5 N at 1.87 to 2.10 Å", "Bader_charge_in_r²SCAN_e": 2.42, "against": "the line of Al in the perfect crystal", "shift_eV": {"r²SCAN": 0.07, "HSE06": 0.07, "PBEsol": 0.04}, "agreement_between_methods": "The three methods agree that it's within 0.1 eV of zero. They span 0.03 eV.", "parts_in_r²SCAN_eV": {"initial_state": 0.07, "screening": 0.0}, "alignment_and_images_included_in_r²SCAN_eV": 0.06, "reference_sites_in_r²SCAN": [{"neighbours": "4 N at 1.89 to 1.90 Å", "Bader_charge_e": 2.4}]}, {"line": "N 1s", "atom": "N11", "which": "of the N at and around the defect, the one with the largest negative initial-state shift, which is on or near a site of its own, 2.5 Å from the nearest part of the defect", "neighbours_in_r²SCAN": "4 Al at 1.84 to 1.89 Å", "Bader_charge_in_r²SCAN_e": -2.37, "against": "the line of N in the perfect crystal", "shift_eV": {"r²SCAN": -0.34, "HSE06": -0.34, "PBEsol": -0.31}, "agreement_between_methods": "The three methods agree on the sign. They span 0.03 eV, or 9% of their mean size.", "parts_in_r²SCAN_eV": {"initial_state": -0.37, "screening": 0.03}, "alignment_and_images_included_in_r²SCAN_eV": 0.06, "reference_sites_in_r²SCAN": [{"neighbours": "4 Al at 1.89 to 1.90 Å", "Bader_charge_e": -2.4}]}], "structure_in_r²SCAN": {"shape": "One H lies between the sites, with 1 N at 1.03 Å. One N lies 0.85 Å from a 4-fold site of N, with 1 H at 1.03 Å, 1 N at 1.46 Å and 2 Al at 1.81 to 1.87 Å. Those two atoms are 1.03 Å apart. Of the host's other atoms, these have drawn apart: Al–N from 1.90 to 2.99 Å.", "largest_force_eV_per_Å": 0.03, "triplet_above_the_closed_shell_at_this_structure_and_k_point_eV": 4.96, "nearest_and_most_shifted_atoms": {"columns": "atom, x, y and z (Å from the defect's middle), Bader charge (e), and initial-state shift (eV; Al 2p and N 1s) from its own site in the perfect crystal, or for one of the defect's own atoms from its reference", "rows": ["H1 -0.506 0.069 -0.047 +0.34 –", "N2 0.507 -0.068 0.048 -1.27 +1.24", "N3 0.662 -0.822 1.292 -1.58 +0.56", "Al4 0.693 -0.561 -1.688 +2.40 -0.11", "Al5 0.689 1.274 1.331 +2.42 +0.07", "N6 -2.392 -0.622 0.690 -2.38 +0.31", "N7 -0.900 2.137 0.697 -2.38 -0.10", "Al8 -0.974 -1.640 1.446 +2.39 -0.13", "Al9 -2.425 -0.624 -1.236 +2.40 +0.15", "Al10 -0.871 2.117 -1.234 +2.40 +0.04", "N11 0.658 1.304 -1.993 -2.37 -0.37", "N12 -0.905 -1.530 -1.905 -2.39 -0.07", "Al13 -2.429 1.199 1.285 +2.40 +0.09", "Al14 2.310 -1.603 1.394 +2.40 -0.23", "N15 -2.419 1.181 -1.802 -2.39 +0.08", "N16 2.241 2.114 0.687 -2.39 -0.06", "N17 -0.954 -1.560 3.308 -2.40 -0.23", "N18 2.276 -1.550 3.272 -2.39 -0.22", "N19 0.674 -0.603 -4.278 -2.41 +0.37"]}, "primitive_cell_Å": ["3.1071 0.0000 0.0000", "-1.5536 2.6908 0.0000", "0.0000 0.0000 4.9789"], "supercell_matrix": [[-4, 0, 0], [1, -2, 2], [2, 5, 0]], "nearest_image_Å": 12.4}, "run_times": ["r²SCAN relaxation in VASP, with core levels and a triplet's single point (162 atoms): 547 s on 16 vCPUs (Intel Xeon).", "r²SCAN relaxation of the perfect cell in VASP, with core levels (160 atoms): 205 s on 16 vCPUs (AMD EPYC).", "r²SCAN single point in VASP, and its Bader charges in critic2, 2 runs (160 to 162 atoms): 178 to 245 s each on 16 vCPUs (AMD EPYC, Intel Xeon).", "r²SCAN single points without a core hole and with each, in VASP, from a semilocal warm-up, 3 runs (160 to 162 atoms): 252 to 397 s each on 16 vCPUs (AMD EPYC, Intel Xeon).", "HSE06 single point without a core hole, in VASP, from a semilocal warm-up, 2 runs (160 to 162 atoms): 520 to 627 s each on 16 vCPUs (AMD EPYC, Intel Xeon).", "HSE06 single point with a core hole, in VASP, from a semilocal warm-up, 5 runs (160 to 162 atoms): 383 to 614 s each on 16 vCPUs (AMD EPYC, Intel Xeon).", "PBEsol single points without a core hole and with each, in VASP, from a semilocal warm-up, 3 runs (160 to 162 atoms): 89 to 252 s each on 16 vCPUs (AMD EPYC, Intel Xeon).", "PBEsol single point without a core hole, in VASP, from a semilocal warm-up (160 atoms): 59 s on 16 vCPUs (Intel Xeon)."]}